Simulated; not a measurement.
{"formula": "LaPd2As2", "space_group": "I4/mmm", "property": "relaxed structure and ground state", "method": {"name": "SCAN", "program": "VASP 6.6.1", "in_general": "The crystal is relaxed with density functional theory in VASP, a plane-wave PAW code, using SCAN, a meta-GGA functional, with spin. DFT starts from a learned potential's guess (PET-MAD or PET-OMat) where that lies near the starting structure, and from the starting structure too where the guess goes far. A few collinear magnetic orders are tried wherever a moment survives, and the relaxation keeps the starting symmetry unless such an order lowers it. All this is at 0 K, for perfectly ordered crystals, without zero-point energy, spin–orbit coupling, a Hubbard U or long-range dispersion forces. VASP gives the energies, forces and stresses, and our own optimiser moves the atoms and the cell, with the stress corrected for the finite cutoff."}, "values": {"volume_Å3_per_atom": 19.34, "density_g_per_cm3": 8.61, "formation_energy_eV_per_atom": -1.015, "band_gap_eV": 0.0, "magnetic_order": "none"}, "structure": {"cell": {"a": 4.319, "c": 10.367}, "sites": [["La", "2a", 0, 0, 0], ["Pd", "4d", 0, 0.5, 0.25], ["As", "4e", 0, 0, 0.3773]], "relaxed_in": "SCAN", "starting_structure": "a calculated one from the Materials Project", "before_relaxation": {"space_group": "I4/mmm", "cell": {"a": 4.33, "c": 10.443}, "sites": [["La", "2a", 0, 0, 0], ["Pd", "4d", 0, 0.5, 0.25], ["As", "4e", 0, 0, 0.3796]]}}, "notes_on_the_results": {"notes": ["Relaxed LaPd₂As₂: space group I4/mmm, 5 atoms in the primitive cell, 19.34 Å³ per atom, 8.61 g/cm³", "Neighbours: La has 8 As at 3.31 Å and 8 Pd at 3.37 Å [2 more As at 3.91 Å]. Pd has 4 As at 2.53 Å, 4 Pd at 3.05 Å and 4 La at 3.37 Å [PdAs₄ tetrahedron, angles 106 to 117°]. As has 4 Pd at 2.53 Å, 1 As at 2.54 Å and 4 La at 3.31 Å.", "Formation energy: −1.015 eV per atom, from double hcp La (space group P6_3/mmc), fcc Pd (space group Fm-3m, ferromagnetic in SCAN, unlike the real metal) and grey As (space group R-3m).", "Magnetism: no moments. No lower state came from starting with parallel spins.", "Band gap (SCAN): none, so it is a metal. The density of states at the Fermi level, averaged over about 0.1 eV, is 0.30 per eV per atom."]}, "run_times": {"this_calculation": ["VASP, SCAN single point, 4 runs (5 atoms): from 86 s (243 k-points, light settings) to 3.6 min (512 k-points) on 4 vCPUs (AMD EPYC), summing to 9.6 min.", "The learned potential PET-OMat, finite-difference Hessian to precondition DFT's relaxation (5 atoms): 11 s on 4 vCPUs (AMD EPYC).", "VASP, SCAN relaxation (5 atoms, 200 k-points, 3 steps): 6.4 min on 4 vCPUs (AMD EPYC).", "VASP, SCAN single point with band energies (5 atoms, 512 k-points, bands at 128 k-points): 4.1 min on 16 vCPUs (AMD EPYC).", "Together these used 2.2 vCPU-hours."]}}